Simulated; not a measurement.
{"formula": "Na5YMo4O16", "space_group": "I4_1/a", "property": "elastic stiffness", "method": {"name": "r²SCAN, from the stresses under strains of about 1% with the atoms relaxed, at 0 K", "program": "dft", "known_error": "In our tests of r²SCAN on semiconductors and insulators without moments, the bulk modulus was typically 6% from the measured one (167 crystals), and the shear modulus 4%, mostly too high (57)."}, "notes": ["The constants are the independent ones, in Voigt's notation, with x along a and y in the plane of a and b.", "The first three moduli are a polycrystal's, as Hill's means of Reuss's and Voigt's bounds, and they give the sound speeds and the Debye temperature. The hydrostatic bulk modulus is a single crystal's, in the limit of zero pressure. The minimum conductivity is Cahill's estimate of what vibrations alone would carry in the same solid fully disordered, at high temperature, and isn't the crystal's.", "An elastically stable crystal can still have unstable vibrations.", "The remaining notes are on the crystal's structure and ground state.", "In a wide-gap oxide of Ti, V, Nb, Ta, Mo or W, the gap in r²SCAN is typically 0 to 15% below the measured edge of absorption, by our tests."], "values": {"bulk_modulus_GPa": 56.0, "shear_modulus_GPa": 24.1, "young_modulus_GPa": 63.1, "poisson_ratio": 0.31, "elastically_stable": true, "elastic_constants_GPa": {"C11": 93.6, "C12": 34.6, "C13": 40.6, "C33": 85.1, "C44": 24.3, "C66": 22.1, "C16": -7.0}, "density_g_per_cm3": 3.82, "hydrostatic_bulk_modulus_GPa": 56.0, "bulk_modulus_bounds_GPa": [56.0, 56.0], "shear_modulus_bounds_GPa": [23.5, 24.6], "universal_anisotropy_index": 0.22, "bulk_over_shear_modulus": 2.33, "young_moduli_along_x_y_z_GPa": [67.8, 67.8, 59.4], "linear_compressibilities_along_x_y_z_per_TPa": [5.85, 5.85, 6.17], "longitudinal_sound_speed_km_per_s": 4.8, "transverse_sound_speed_km_per_s": 2.51, "mean_sound_speed_km_per_s": 2.81, "debye_temperature_K": 346, "minimum_lattice_thermal_conductivity_W_per_m_K": 0.94}, "structure": {"origin_choice": 2, "cell": {"a": 11.382, "c": 11.332}, "sites": [["Na", "4a", 0, 0.25, 0.125], ["Na", "16f", 0.1207, 0.0458, 0.8435], ["Y", "4b", 0, 0.25, 0.625], ["Mo", "16f", 0.0935, 0.0681, 0.3626], ["O", "16f", 0.0303, 0.398, 0.275], ["O", "16f", 0.0611, 0.3628, 0.7892], ["O", "16f", 0.0827, 0.4295, 0.5613], ["O", "16f", 0.1803, 0.4656, 0.9805]], "relaxed_in": "r²SCAN", "starting_structure": "a measured one from the Crystallography Open Database"}, "ground_state": {"method": "r²SCAN", "program": "dft", "energy_above_hull_meV_per_atom": 0, "magnetic_order": "none"}, "run_times": {"this_property": ["r²SCAN relaxation in a fixed cell for the elastic constants, 5 runs (52 atoms, 3×3×3 k-mesh): from 11 s (3 steps) to 48 s (6 steps) on 16 vCPUs (AMD EPYC), summing to 2.6 min."]}}